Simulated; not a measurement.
{"formula": "K3Na4Hg4", "space_group": "Immm", "property": "electric field gradients and quadrupole couplings", "method": {"name": "r²SCAN", "program": "dft", "known_error": "These runs use's own PAW data, which differ from the ground state's."}, "notes": ["The gradients are for atoms at rest. Vzz is the tensor's principal value of largest size. A coupling is the size of eQVzz/h, for the isotope's tabulated quadrupole moment Q (Stone, IAEA, INDC(NDS)-0833, 2021). A site's number counts its element's sites in the structure's order.", "Spin–orbit coupling is left out, which can move the gradients at and beside Hg. In our tests it moved some heavy elements' by next to nothing, and Bi's in Bi₂Se₃ by over half."], "caution": "Some of these results are doubtful; see the notes after them.", "structure": {"cell": {"a": 5.094, "b": 8.784, "c": 17.12}, "sites": [["K", "2a", 0, 0, 0], ["K", "4j", 0.5, 0, 0.3772], ["Na", "8l", 0, 0.3009, 0.3269], ["Hg", "4h", 0, 0.1674, 0.5], ["Hg", "4i", 0, 0, 0.2196]], "relaxed_in": "r²SCAN", "starting_structure": "a calculated one from the Alexandria database"}, "values": {"sites": {"K1": {"Vzz_1e21_V_per_m2": 0.16, "asymmetry": 0.46, "isotope": "39K", "quadrupole_coupling_size_MHz": 0.226, "highest_NQR_line_MHz": 0.117}, "K2": {"Vzz_1e21_V_per_m2": 1.12, "asymmetry": 0.66, "isotope": "39K", "quadrupole_coupling_size_MHz": 1.63, "highest_NQR_line_MHz": 0.87}, "Na": {"Vzz_1e21_V_per_m2": 0.09, "asymmetry": 0.93, "isotope": "23Na", "quadrupole_coupling_size_MHz": 0.22, "highest_NQR_line_MHz": 0.125}, "Hg1": {"Vzz_1e21_V_per_m2": 12.9, "asymmetry": 0.24, "Vzz_axis": "along a", "isotope": "201Hg", "quadrupole_coupling_size_MHz": 121, "highest_NQR_line_MHz": 61.1}, "Hg2": {"Vzz_1e21_V_per_m2": 12.4, "asymmetry": 0.44, "Vzz_axis": "along c", "isotope": "201Hg", "quadrupole_coupling_size_MHz": 116, "highest_NQR_line_MHz": 60.0}}}, "ground_state": {"method": "r²SCAN", "program": "dft", "energy_above_hull_meV_per_atom": 19, "magnetic_order": "none"}, "notes_on_the_results": {"notes": ["At K1, K2 and Na, a coarser mesh of k-points may change the gradient by up to a quarter, or by 0.04 × 10²¹ V/m² where it is small.", "We haven't compared a gradient at Hg1 and Hg2 with measurement, so the known error doesn't cover it.", "Where the asymmetry is near 1, Vzz's sign and axis say little."]}, "run_times": {"this_property": ["r²SCAN single point with electric field gradients (11 atoms, 540 k-points): 2.0 min on 4 vCPUs (Intel Xeon).", "r²SCAN single point with electric field gradients on a coarser k-mesh as a check (11 atoms, 240 k-points): 48 s on 4 vCPUs (Intel Xeon).", "Together these used 11 vCPU-minutes."]}}